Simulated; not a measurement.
{"formula": "TaNb12Sn3", "space_group": "Pmmm", "property": "relaxed structure and formation energy", "method": {"name": "r²SCAN", "program": "dft", "known_error": "On alloys and other crystals with few anions or none in our tests, it missed measured formation enthalpies by 0.05 eV per atom and volumes by 1.5% on average. Its competing phases and elements may have used any of our builds. Put on one zero, their energies agreed within 0.13 meV per atom in nine of ten, but about one magnetic run in fifty ended in another state."}, "notes": ["A learned potential took the relaxation's first steps, and DFT finished it. No distortion of lower symmetry was looked for, except any that an order of spins or orbitals brings, so the crystal may be unstable against one.", "The values with spin–orbit coupling rest on a further run, with no atom moved. All the others leave it out.", "The hull is built from a list of measured and predicted phases of these elements, in the same method. Most of those were relaxed by a learned potential and then loosely by DFT, which in a few left the potential's cell as it was.", "In our tests the cohesive energies of 22 transition metals missed by 0.4 eV per atom on average, and a compound carries its elements' errors in proportion.", "The states at the Fermi level are averaged over about 0.1 eV.", "A label such as Nb1 counts that element's sites, in the structure's order.", "The formation energy is relative to bcc Ta, bcc Nb and grey Sn.", "Our list of phases has no other structure of this formula, so none was compared.", "r²SCAN puts grey tin, the reference for Sn, about 0.1 eV per atom too far below white tin, the metal (against the real difference in Mehl et al., arXiv:2010.07168). So a metal's formation energy can be about 0.1 eV too high for each Sn atom, as our fit to measured intermetallics also finds, with a wide scatter. That changes its energy above the hull only where elemental Sn is a competing phase."], "structure": {"cell": {"a": 5.284, "b": 5.314, "c": 10.572}, "sites": [["Ta", "1a", 0, 0, 0], ["Nb", "2k", 0.2419, 0.5, 0], ["Nb", "2l", 0.2476, 0.5, 0.5], ["Nb", "2s", 0.5, 0, 0.1205], ["Nb", "2s", 0.5, 0, 0.3732], ["Nb", "4u", 0, 0.2433, 0.2463], ["Sn", "1c", 0, 0, 0.5], ["Sn", "2t", 0.5, 0.5, 0.2503]], "relaxed_in": "r²SCAN", "before_relaxation": {"source": "a calculated one from the Alexandria database", "space_group": "Pmmm", "cell": {"a": 5.311, "b": 5.337, "c": 10.617}, "sites": [["Ta", "1a", 0, 0, 0], ["Nb", "2k", 0.2434, 0.5, 0], ["Nb", "2l", 0.2491, 0.5, 0.5], ["Nb", "2s", 0.5, 0, 0.1216], ["Nb", "2s", 0.5, 0, 0.3733], ["Nb", "4u", 0, 0.2445, 0.2459], ["Sn", "1c", 0, 0, 0.5], ["Sn", "2t", 0.5, 0.5, 0.2505]]}}, "values": {"formation_energy_eV_per_atom": -0.199, "energy_above_hull_meV_per_atom": 0, "cohesive_energy_eV_per_atom": 6.13, "band_gap_eV": 0.0, "states_at_fermi_level_per_eV_per_atom": 1.02, "unenhanced_sommerfeld_coefficient_mJ_per_K2_per_mol_of_atoms": 2.39, "density_g_per_cm3": 9.24, "volume_Å3_per_atom": 18.55, "magnetic_order": "none", "formation_energy_with_spin_orbit_eV_per_atom": -0.201, "band_gap_with_spin_orbit_eV": 0.0, "states_at_fermi_level_with_spin_orbit_per_eV_per_atom": 1.02, "dimensions_of_bonding": 3, "is_polar": false, "nearest_neighbours_Å": {"Nb–Nb": 2.55, "Ta–Nb": 2.91, "Nb–Sn": 2.96}, "neighbours": {"Ta": "12 Nb (4 at 2.91, 4 at 2.93 and 4 at 2.95 Å) [distorted icosahedron]", "Nb1 and Nb3": "10 Nb (2 at 2.55 to 2.73 and 8 at 3.21 to 3.25 Å), 2 Ta at 2.93 to 2.95 Å and 2 Sn at 2.98 to 2.99 Å", "Nb2 and Nb4": "10 Nb (2 at 2.62 to 2.68 and 8 at 3.23 to 3.28 Å) and 4 Sn at 2.96 Å", "Nb5": "10 Nb (2 at 2.59 to 2.73 and 8 at 3.21 to 3.28 Å), 1 Ta at 2.91 Å and 3 Sn (2 at 2.97 and 1 at 2.98 Å)", "Sn1 and Sn2": "12 Nb at 2.96 to 2.99 Å [icosahedron]"}, "lowest_mixture_of_other_formulas": [{"formula": "Nb3Sn", "space_group": "Pm-3n", "share_of_atoms": 0.5, "formation_energy_eV_per_atom": -0.226, "structure_is_from": "the Materials Project"}, {"formula": "TaNb6Sn", "space_group": "Pm-3", "share_of_atoms": 0.5, "formation_energy_eV_per_atom": -0.15, "structure_is_from": "OQMD"}], "energy_above_that_mixture_meV_per_atom": -11}, "notes_on_the_results": {"notes": ["The relaxed crystal is itself among the listed phases, one from Alexandria.", "No lower state came from starting with parallel or opposed spins."]}, "run_times": {"relaxation_and_ground_state": ["The learned potential PET-MAD, first guess at the structure, which DFT may not use (16 atoms): 12 s on 4 vCPUs (AMD EPYC).", "r²SCAN single point, 2 runs (16 atoms): 22 s (144 k-points, light settings) and 29 s (36 k-points, spin-polarised) on 4 vCPUs (AMD EPYC).", "r²SCAN single point, 22 runs (16 atoms): from 11 s to 47 s (both of those: 144 k-points, spin-polarised, light settings) on 16 vCPUs (AMD EPYC), summing to 6.2 min.", "r²SCAN relaxation (16 atoms, 144 k-points, 7 steps): 23 s on 16 vCPUs (AMD EPYC).", "r²SCAN single point with band energies (16 atoms, 144 k-points, bands at 162 k-points): 19 s on 16 vCPUs (AMD EPYC).", "r²SCAN single point with density of states (16 atoms, 64 k-points, 512-point k-mesh for the density of states): 18 s on 16 vCPUs (AMD EPYC).", "r²SCAN+SOC single point with density of states (16 atoms, 64 k-points, 512-point k-mesh for the density of states): 63 s on 16 vCPUs (AMD EPYC).", "Together these used 2.3 vCPU-hours."]}}